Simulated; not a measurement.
{"fragment": "Ti(CH3C(CH2)CH3)Br3", "formula": "TiC4H8Br3", "face": "Al₃Ti(110)", "about": "Part of a network of reactions for the thermal atomic layer deposition of Al3Ti on itself. The slab was cut from the crystal at rev-vdW-DF2's lattice (a = 3.833, c = 8.610 Å), and is 8.1 Å thick, with its lowest 57% of atoms held and Al outermost. In rev-vdW-DF2 it had the lowest surface energy of 23 endings of 9 low-index faces that aren't polar, each in its smallest cell, at chemical potentials midway between those of the film's equilibria with its two neighbouring solids. In rev-vdW-DF2's tests of this slab with Cl, CO and an adatom, a finer k-mesh than the energies' moved an energy of adsorption by up to 0.03 eV (1.9%), a wider cell (where the site was the same) by 0.007 eV (0.5%), and more held layers by 0.07 eV (4.5%), where the percentages are of those energies' mean size.", "method": "Plane-wave PAW DFT. rev-vdW-DF2 made the structures and vibrations, from starts that learned potentials proposed, and r²SCAN+rVV10, optB88-vdW and RPBE are single points on those structures. optB88-vdW is close kin to rev-vdW-DF2, so their agreement shows little, and RPBE has no dispersion, so it binds large fragments too weakly. A star marks what is adsorbed. Each fragment is alone in its cell on a clean face, where a film that grows is crowded and rough. Energies are electronic, with no zero-point energy unless they say so. The slab is Al66Ti18, with its lowest 48 atoms held, in a cell of 1.40 nm² by 27.5 Å, with a dipole correction. Its k-mesh is 2×2 shifted for structures and 3×3 shifted for energies, which are extrapolated from a Gaussian smearing of 0.2 eV. Each energy had a search for lower electronic states. rev-vdW-DF2's also tested for a magnet, and the other methods have spin only where it found one. Free molecules and solids were relaxed in rev-vdW-DF2 too, in cells and meshes of their own, and each method has one cutoff for them and the slab. Atoms count as bonded within 1.22 times the sum of their covalent radii plus 0.1 Å, and hollows of different stacking aren't told apart. Wavenumbers are with the slab held still, so by the reduced mass the stretch of a bond to one of its atoms is too low, by up to about half where that atom is much the lighter.", "search": "The learned potential PET-MAD relaxed 112 starts, which were made by docking it at random sites. It then tried 96 changes to the lowest. Another learned potential relaxed 144 more starts. DFT relaxed 6 of the proposed structures. Its state came from none of those searches' starts, but from a second search or a saddle's descent.", "known_errors": ["Against 9 binding energies of H, O and small molecules on Ru, Rh and Ir, derived from measurements, the mean absolute error was 0.33 eV (29% of the mean size) in rev-vdW-DF2, 0.49 (43%) in r²SCAN+rVV10, 0.33 (29%) in optB88-vdW and 0.29 (25%) in RPBE. In rev-vdW-DF2, all of them were too strong. RPBE's error is mostly that of NH₃ and two alkanes, which it binds too weakly or not at all. In rev-vdW-DF2, 7 differences between them of over 0.2 eV (0.61 on average) were 25% off, and 100% had the right sign. So rev-vdW-DF2 missed our pass mark (0.2 eV and 25%, with differences under 50% off and 85% right in sign). Trends between faces are barely tested. No measured case had a halogen, a precursor or a large ligand, or was on Mo or a compound.", "In all 26 whole reactions that were checked against tabulated enthalpies (of metal halides, carbonyls and RuO₄), all four methods put the way from the gaseous precursor to the film too far uphill, by a mean 1.6 to 1.9 eV a molecule (47% to 57% of the mean size). Their spread doesn't show this error, and how it's shared among the steps is unknown.", "A random 75 early fragments were searched again, about three times as hard and from another seed. In rev-vdW-DF2 that found a state over 0.1 eV lower (3% of a mean formation energy) in 6 of them, by at most 0.8 eV. The larger ones among them had had about 50 to 65 starts on PET-MAD, where later ones have 112."], "first_starts_that_became_something_else_on_PET-MAD": {"Ti(CH3C(CH2)CH3)Br2* + Br*": 36, "Ti(CH3C(CH2)CH3)Br* + 2 Br*": 3}, "formation_energy_eV": {"reaction": "Ti(solid) + 3 HBr(g) + 4 CH4(g) → Ti(CH3C(CH2)CH3)Br3* + 5.5 H2(g)", "rev-vdW-DF2": -2.76, "r²SCAN+rVV10": -2.73, "optB88-vdW": -3.04, "RPBE": -0.29, "range": "2.75 eV, 125% of their mean size (0.31 eV without RPBE)", "signs": "agree"}, "in_rev-vdW-DF2": {"bonded": "Ti to 4 Al and 1 Ti; Br to 1 Al (×3); C to 1 Al (×2)", "bonds_to_the_slab_Å": {"Ti1–Al(s)": [2.74, 2.99, 3.0, 3.11], "Ti1–Ti(s)": [2.77], "Br2–Al(s)": [2.51], "Br3–Al(s)": [2.53], "Br4–Al(s)": [2.5], "C5–Al(s)": [2.12], "C8–Al(s)": [2.08]}, "own_bonds_Å": {"Ti1–Br2": 2.61, "Ti1–Br3": 2.6, "Ti1–Br4": 2.68, "Ti1–C5": 2.44, "C5–C8": 1.55, "C8–C9": 1.53, "C8–C13": 1.53}, "bader_charge_e": -2.23, "bader_charges_e": {"Ti1": 1.16, "Br2": -0.7, "Br3": -0.69, "Br4": -0.72, "C5": -0.69, "C8": -0.51, "C9": 0.01, "C13": 0.01}, "work_function_eV": {"clean": 4.3, "with_it": 4.44}, "d_band_centre_of_the_bonded_atoms_when_clean_eV": 1.23, "largest_move_of_a_slab_atom_Å": 0.17, "poses_and_their_eV_above_it_on_the_structures_mesh": [["Ti to 4 Al and 1 Ti; Br to 1 Al (×3); C to 1 Al (×2)", 0.0], ["Ti to 3 Al and 1 Ti; Br to 1 Al (×3); C to 1 Al", 0.31], ["Ti to 5 Al; Br to 1 Al (×3); C to 1 Al (×2)", 0.5], ["Ti to 4 Al; Br to 1 Al (×3); C to 1 Al", 0.6]], "structure_Å": "Ti1 0.00 0.00 1.53; Br2 -1.61 1.79 2.54; Br3 1.58 -1.82 2.48; Br4 -1.84 -1.68 2.51; C5 1.62 1.72 2.12; H6 1.12 2.64 2.47; H7 1.35 0.97 2.91; C8 3.15 1.94 2.11; C9 3.48 3.28 2.78; H10 4.56 3.50 2.74; H11 2.94 4.12 2.30; H12 3.18 3.26 3.85; C13 3.92 0.82 2.82; H14 4.99 1.06 2.88; H15 3.84 -0.15 2.31; H16 3.54 0.69 3.86; Ti(s) -0.19 -0.14 -1.23; Al(s) 1.17 2.00 0.06; Al(s) -1.58 -2.26 0.10; Al(s) -1.60 2.03 0.04; Al(s) 1.19 -2.31 0.02; Al(s) 3.90 2.01 0.16"}, "doubts": ["Some of these results are doubtful; see the notes after them."], "notes_on_the_results": {"doubts": ["In DFT 2 of its 6 starts didn't stay whole, and the lowest of those became Ti(CH3C(CH2)CH3)Br2* + Br*, so this minimum may be a high and short-lived one, whose energy is no guide to how strongly the face binds it."]}, "run_times": ["a search for a fragment's poses with the learned potential PET-MAD (100 atoms): 1,460 s on 16 vCPUs (Intel Xeon).", "relaxations with a learned potential, and not DFT (100 atoms): 31 s on one shared H100.", "rev-vdW-DF2 relaxation of a slab, 7 runs (84 to 100 atoms): 22 to 502 s each on 16 vCPUs (AMD EPYC, Intel Xeon).", "rev-vdW-DF2 single point on a slab, with a search for lower electronic states, 3 runs (84 to 100 atoms): 15 to 454 s each on 16 vCPUs (AMD EPYC, Intel Xeon).", "r²SCAN+rVV10 single point on a slab, with a search for lower electronic states, 2 runs (84 to 100 atoms): 85 to 165 s each on 16 vCPUs (AMD EPYC).", "optB88-vdW single point on a slab, with a search for lower electronic states, 2 runs (84 to 100 atoms): 29 to 40 s each on 16 vCPUs (AMD EPYC).", "RPBE single point on a slab, with a search for lower electronic states, 2 runs (84 to 100 atoms): 21 to 37 s each on 16 vCPUs (AMD EPYC).", "rev-vdW-DF2 force constants of an adsorbate by finite differences in the DFT code, 3 runs (100 atoms): 681 to 1,225 s each on 16 vCPUs (AMD EPYC, Intel Xeon)."]}